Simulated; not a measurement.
{"formula": "Gd2Co7", "space_group": "R-3m", "property": "electric field gradients and quadrupole couplings", "method": {"name": "r²SCAN", "program": "dft", "known_error": "In our tests on 74 crystals, none a known magnet or with a U, 83 quadrupole couplings lay typically 10% from the measured ones, but small ones can be far off, and in four salts with nearly degenerate d orbitals Fe's Mössbauer splittings were mostly 1.6 to 3 times too large."}, "notes": ["The gradients are for atoms at rest. Vzz is the tensor's principal value of largest size. A coupling is the size of eQVzz/h, for the isotope's tabulated quadrupole moment Q (Stone, IAEA, INDC(NDS)-0833, 2021). A site's number counts its element's sites in the structure's order.", "Spin–orbit coupling is left out, which can move the gradients at and beside Gd. In our tests it moved some heavy elements' by next to nothing, and Bi's in Bi₂Se₃ by over half.", "The gradient at Gd1 and Gd2 is less sure than the known error says: in our tests on three metals, Gd's was 0.4 to 1.6 times the measured one.", "The gradients are those of the magnetic state, whose order, uneven filling of the orbitals or slight distortion can give a site a gradient or an asymmetry that the structure's symmetry forbids. Where it makes a site's atoms differ, the largest is given. An NQR line leaves out the hyperfine field of that order, which would split it.", "The remaining notes are on the crystal's structure and ground state.", "r²SCAN puts the magnetic metals Cr, Fe and Co too low in energy beside many of their compounds, so one that has been made can seem unstable, most of all where that element is among its competing phases.", "r²SCAN can give a metal moments that are too large, or that the real one lacks, and can choose the wrong order."], "caution": "Some of these results are doubtful; see the notes after them.", "values": {"sites": {"Gd1": {"Vzz_1e21_V_per_m2": -1.52, "asymmetry": 0.0, "isotope": "155Gd", "quadrupole_coupling_size_MHz": 46.8, "highest_NQR_line_MHz": 23.4}, "Gd2": {"Vzz_1e21_V_per_m2": 15.4, "asymmetry": 0.0, "isotope": "155Gd", "quadrupole_coupling_size_MHz": 472, "highest_NQR_line_MHz": 236}, "Co1": {"Vzz_1e21_V_per_m2": -5.95, "asymmetry": 0.0, "Vzz_axis": "along c", "isotope": "59Co", "quadrupole_coupling_size_MHz": 60.4, "highest_NQR_line_MHz": 13.0}, "Co2": {"Vzz_1e21_V_per_m2": -2.62, "asymmetry": 0.0, "Vzz_axis": "along c", "isotope": "59Co", "quadrupole_coupling_size_MHz": 26.6, "highest_NQR_line_MHz": 5.69}, "Co3": {"Vzz_1e21_V_per_m2": -1.43, "asymmetry": 0.0, "Vzz_axis": "along c", "isotope": "59Co", "quadrupole_coupling_size_MHz": 14.5, "highest_NQR_line_MHz": 3.11}, "Co4": {"Vzz_1e21_V_per_m2": -4.92, "asymmetry": 0.88, "Vzz_axis": "at 63° to its shortest bond (to Co)", "isotope": "59Co", "quadrupole_coupling_size_MHz": 50.0, "highest_NQR_line_MHz": 9.82}, "Co5": {"Vzz_1e21_V_per_m2": 4.37, "asymmetry": 0.91, "Vzz_axis": "at right angles to c", "isotope": "59Co", "quadrupole_coupling_size_MHz": 44.4, "highest_NQR_line_MHz": 8.67}}}, "structure": {"cell": {"a": 5.038, "c": 35.711}, "sites": [["Gd", "6c", 0, 0, 0.3505], ["Gd", "6c", 0, 0, 0.4482], ["Co", "3a", 0, 0, 0], ["Co", "6c", 0, 0, 0.115], ["Co", "6c", 0, 0, 0.2236], ["Co", "9d", 0.5, 0, 0.5], ["Co", "18h", 0.1729, 0.8271, 0.7253]], "relaxed_in": "r²SCAN", "starting_structure": "a measured one from the Crystallography Open Database"}, "ground_state": {"method": "r²SCAN", "program": "dft", "energy_above_hull_meV_per_atom": 2, "magnetic_order": "ferrimagnetic"}, "notes_on_the_results": {"notes": ["By Löwdin's projections, Co1's d orbitals hold 7.78 electrons, and dxy + dx²−y² − (dxz + dyz)/2 − dz² is +0.05, with z along the axis of Vzz; Co4's d orbitals hold 7.75 electrons, and dxy + dx²−y² − (dxz + dyz)/2 − dz² is +0.01, with z along the axis of Vzz; Co5's d orbitals hold 7.77 electrons, and dxy + dx²−y² − (dxz + dyz)/2 − dz² is −0.03, with z along the axis of Vzz. These counts move charge from anions to cations, so they compare only between sites with like neighbours, and to about 0.03 electron. A positive imbalance makes Vzz more positive, but uneven p orbitals, which aren't counted, often outweigh it.", "At Gd1 and Gd2, a coarser mesh of k-points may change the gradient by up to a quarter, or by 0.04 × 10²¹ V/m² where it is small.", "Where the asymmetry is near 1, Vzz's sign and axis say little.", "The remaining notes are on the crystal's structure and ground state.", "Learned potentials relaxed some other structures of this formula and put them higher, and DFT didn't calculate them, so one may still be lower."]}, "run_times": {"this_property": ["r²SCAN single point with electric field gradients, 2 runs (18 atoms, spin-polarised): 71 s (432 k-points) and 2.2 min (784 k-points) on 16 vCPUs (AMD EPYC).", "r²SCAN single point (18 atoms, 432 k-points, spin-polarised): 80 s on 16 vCPUs (AMD EPYC).", "Together these used 75 vCPU-minutes."]}}